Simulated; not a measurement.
{"formula": "RbNi4As3", "space_group": "P4/mmm", "property": "orbital make-up of the electronic states", "method": {"name": "r²SCAN, with Löwdin's projections of the states", "program": "our DFT code", "known_error": "In our tests on 61 crystals, our DFT code and VASP agreed within 0.05 eV on a centre and 1 point on a share nine times in ten, but another choice of orbitals often changes a share by 10 to 60% of itself, and typically moves a centre by 0.1 eV, or by 0.3 for an early metal's d and 0.7 for a metal's p."}, "notes": ["Our DFT code projects the states on free atoms' orbitals, made orthogonal by Löwdin's method, and our own script averages over energy, so counts and shares are approximate.", "A shell's centre is the mean energy of the middle 80% of its filled states, over all its element's atoms, and its marks are the means around their 10% and 90% points. Its count includes its share of the bonds, so a formally empty shell has one too.", "Energies are from the Fermi level, and states are counted down to −12 eV, or −17 for Rb 4p, As 4s and As 4p. A shell may have gaps between its marks, so its centre is a mean and needn't be a level. Weight in a distant band can pull a mark far out, and the centre too.", "Densities of states are of both spins, and are converged to about 5%, except beside narrow peaks and in dips. Those at the Fermi level are averaged over about 0.1 eV, so beside a steep edge they take in its tail.", "The empty d shell of Rb isn't projected on, though those of Ca, Sr and Ba are. So the other atoms' figures take in part of that weight, and can read up to about a fifth higher than they would beside one of those three.", "The rest of the states lies in shells that aren't named, such as most elements' outer s, or in no orbital, as between the atoms. Most metals' empty p shells aren't projected on, so their neighbours' counts and shares take in part of that weight.", "These states are calculated without spin–orbit coupling, which would split Rb 4p."], "values": {"filled_shells": {"Rb 4p": {"electrons_per_atom": 6.0, "centre_eV": -12.19, "lower_mark_eV": -12.6, "upper_mark_eV": -11.6}, "Ni 3d": {"electrons_per_atom": 8.8, "centre_eV": -2.24, "lower_mark_eV": -4.0, "upper_mark_eV": -1.0}, "As 4s": {"electrons_per_atom": 1.7, "centre_eV": -11.69, "lower_mark_eV": -13.2, "upper_mark_eV": -7.0}, "As 4p": {"electrons_per_atom": 3.9, "centre_eV": -3.94, "lower_mark_eV": -6.2, "upper_mark_eV": -0.9}}, "states_at_the_fermi_level_per_eV_per_atom": 0.61, "mean_states_per_eV_per_atom_in_ranges_from_the_fermi_level": {"−1.5 to 0 eV": 0.79, "−0.3 to 0 eV": 0.72, "0 to 0.3 eV": 0.54, "0 to 1.5 eV": 0.53}, "shares_at_the_fermi_level_percent": {"Ni 3d": 65, "As 4p": 28, "As 4s": 1, "the rest": 6}, "states_at_the_fermi_level_per_eV_per_atom_of_its_element": {"Ni 3d": 0.79, "As 4s": 0.015, "As 4p": 0.46}}, "structure": {"cell": {"a": 3.771, "c": 10.156}, "sites": [["Rb", "1a", 0, 0, 0], ["Ni", "4i", 0, 0.5, 0.3611], ["As", "1b", 0, 0, 0.5], ["As", "2h", 0.5, 0.5, 0.2269]], "relaxed_in": "r²SCAN", "starting_structure": "a calculated one from the Alexandria database"}, "ground_state": {"method": "r²SCAN", "program": "our DFT code", "energy_above_hull_meV_per_atom": 32, "magnetic_order": "none"}, "notes_on_the_results": {"notes": ["Within 1.5 eV of the Fermi level the density of states, per eV and atom and averaged over about 0.1 eV, is highest (2.19) at the lower end of that range. Within 1.5 eV of the Fermi level it is lowest (0.39) at the upper end of that range."]}, "run_times": {"this_property": ["Our DFT code, r²SCAN single point with density of states (8 atoms, 400 k-points, 2,023-point k-mesh for the density of states): 15 s on 16 vCPUs (Intel Xeon)."]}}